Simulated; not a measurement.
{"formula": "NiMnO2(OH)", "space_group": "Cmc2_1", "property": "orbital make-up of the electronic states", "method": {"name": "r²SCAN+U (U = 2.4 eV on Ni and 1.7 eV on Mn), with Löwdin's projections of the states", "program": "our DFT code", "known_error": "In our tests on eleven compounds of Cr to Ni, VASP's U, which acts on other orbitals than our DFT code's, gave the d states 1 to 9 points more of the valence edge, in one made the lowest empty state another band's, and moved the d states' centre up by up to 0.4 eV and the anion's p down by up to 0.6 in the five where those were compared, while another choice of orbitals often changes a share by 10 to 60% of itself."}, "notes": ["Our DFT code projects the states on free atoms' orbitals, made orthogonal by Löwdin's method, and our own script averages over energy, so counts and shares are approximate.", "A shell's centre is the mean energy of the middle 80% of its filled states, over all its element's atoms, and its marks are the means around their 10% and 90% points. Its count includes its share of the bonds, so a formally empty shell has one too.", "What a shell has below the lowest energy that is counted, as in the 2s bands of N, O and F, is left out, so its count can be short.", "Energies are from the valence-band top, and states are counted down to −12 eV. A shell may have gaps between its marks, so its centre is a mean and needn't be a level. Weight in a distant band can pull a mark far out, and the centre too.", "The U lowers the filled states of the shell that it acts on and raises the empty ones, so these figures depend on its size.", "The shares of the highest filled and the lowest empty state are means over any states that are degenerate with them. Those within 0.3 eV can differ, since a flatter band nearby can outweigh that state.", "The rest of the states lies in shells that aren't named, such as most elements' outer s, or in no orbital, as between the atoms. Most metals' empty p shells aren't projected on, so their neighbours' counts and shares take in part of that weight.", "The remaining notes are on the crystal's structure and ground state.", "In our tests on oxides, the gap in r²SCAN with a U missed measured ones by 0.5 eV on average, and was about as often too wide as too narrow.", "r²SCAN+U can choose the wrong magnetic order, or give one to a crystal that really has none."], "caution": "The crystal's structure or ground state is in some doubt; see the notes after the results.", "values": {"filled_shells": {"Ni 3d": {"electrons_per_atom": 8.2, "centre_eV": -3.05, "lower_mark_eV": -5.8, "upper_mark_eV": -1.4}, "Mn 3d": {"electrons_per_atom": 4.9, "centre_eV": -3.26, "lower_mark_eV": -5.4, "upper_mark_eV": -0.8}, "O 2p": {"electrons_per_atom": 5.1, "centre_eV": -3.57, "lower_mark_eV": -6.7, "upper_mark_eV": -1.0}, "H 1s": {"electrons_per_atom": 0.3, "centre_eV": -6.98, "lower_mark_eV": -7.9, "upper_mark_eV": -3.4}}, "shares_within_0.3_eV_of_the_valence_band_top_percent": {"O 2p": 54, "Mn 3d": 39, "Ni 3d": 3, "the rest": 4}, "shares_within_0.3_eV_of_the_conduction_band_bottom_percent": {"Mn 3d": 54, "O 2p": 34, "Ni 3d": 4, "the rest": 7}, "shares_of_the_highest_filled_state_percent": {"O 2p": 56, "Mn 3d": 38, "Ni 3d": 2, "the rest": 4}, "shares_of_the_lowest_empty_state_percent": {"Mn 3d": 55, "O 2p": 30, "Ni 3d": 5, "H 1s": 1, "the rest": 10}}, "structure": {"cell": {"a": 2.866, "b": 14.623, "c": 5.281}, "sites": [["Ni", "4a", 0, 0.0015, 0], ["Mn", "4a", 0, 0.3058, 0.2631], ["O", "4a", 0, 0.1059, 0.7443], ["O", "4a", 0, 0.2735, 0.8611], ["O", "4a", 0, 0.4481, 0.7519], ["H", "4a", 0, 0.38, 0.7771]], "relaxed_in": "r²SCAN+U (U = 2.4 eV on Ni and 1.7 eV on Mn)", "starting_structure": "a calculated one from the Materials Cloud three-dimensional crystals database, as copied in the data set Massive Atomic Diversity"}, "ground_state": {"method": "r²SCAN+U", "program": "our DFT code", "energy_above_hull_meV_per_atom": 0, "magnetic_order": "antiferromagnetic"}, "notes_on_the_results": {"notes": ["The remaining notes are on the crystal's structure and ground state.", "In its magnetic order, a distortion shifts atoms by up to 0.01 Å, which is averaged out in the structure that is given.", "The electrons with a U may settle in several states, and this is the lowest that a search found in this cell."]}, "run_times": {"this_property": ["Our DFT code, r²SCAN+U single point with density of states (24 atoms, 100 k-points, 880-point k-mesh for the density of states, spin-polarised): 3.0 min on 16 vCPUs (AMD EPYC)."]}}